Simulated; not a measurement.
{"formula": "Li2SbPO2F6", "space_group": "P1", "property": "relaxed structure and formation energy", "method": {"name": "r²SCAN", "program": "dft", "known_error": "On oxides and halides in our tests, it missed measured formation enthalpies by 0.07 eV per atom and volumes by 1% on average. Its competing phases and elements may have used any of our builds. Put on one zero, their energies agreed within 0.13 meV per atom in nine of ten, but about one magnetic run in fifty ended in another state."}, "notes": ["The values with spin–orbit coupling rest on a further run, with no atom moved. All the others leave it out.", "The hull is built from a list of measured and predicted phases of these elements, in the same method. Most of those were relaxed by a learned potential and then loosely by DFT, which in a few left the potential's cell as it was.", "A label such as Li1 counts that element's sites, in the structure's order.", "The gap of a halide in r²SCAN is typically 25 to 35% too narrow, by our tests."], "values": {"formation_energy_eV_per_atom": -2.669, "energy_above_hull_meV_per_atom": 41, "cohesive_energy_eV_per_atom": 4.34, "band_gap_eV": 5.14, "gap_is_direct": false, "least_direct_gap_eV": 5.23, "density_g_per_cm3": 3.1, "volume_Å3_per_atom": 13.97, "magnetic_order": "none", "formation_energy_with_spin_orbit_eV_per_atom": -2.665, "band_gap_with_spin_orbit_eV": 5.09, "least_direct_gap_with_spin_orbit_eV": 5.17, "dimensions_of_bonding": 3, "is_polar": true, "nearest_neighbours_Å": {"P–O": 1.48, "P–F": 1.54, "Li–F": 1.8, "Sb–F": 1.93}, "neighbours": {"Li1": "4 F at 1.80 to 2.20 Å and 1 O at 2.02 Å", "Li2": "3 F (1 at 1.88, 1 at 1.97 and 1 at 2.07 Å) and 2 O at 2.01 and 2.04 Å [LiF₃O₂ square pyramid]", "Li3": "6 F at 1.95 to 2.43 Å [LiF₆ octahedron, uneven bonds, angles 75 to 109°]", "Li4": "3 F (1 at 1.82, 1 at 1.87 and 1 at 2.11 Å) and 2 O at 2.00 and 2.06 Å [distorted LiF₃O₂ square pyramid]", "Sb1": "4 F at 1.93 to 2.22 Å and 1 O at 2.57 Å [1 more O at 2.93 Å]", "Sb2": "4 F at 1.98 to 2.23 Å and 2 O at 2.54 and 2.80 Å", "P1 and P2": "2 O at 1.48 to 1.49 Å and 2 F at 1.54 to 1.56 Å", "O1, O2 and O4": "1 P at 1.48 to 1.49 Å, 1 Li at 2.00 to 2.04 Å and 1 Sb at 2.54 to 2.80 Å", "O3": "1 P at 1.48 Å and 2 Li at 2.02 and 2.06 Å", "F1, F4 and F8": "2 Li at 1.80 to 1.99 Å and 1 Sb at 2.02 to 2.23 Å", "F2, F3 and F6": "1 P at 1.56 Å and 1 Li at 2.20 to 2.43 Å", "F5, F7 and F11": "1 Sb at 1.93 to 2.01 Å and 1 Li at 1.88 to 1.97 Å", "F9": "2 Li at 1.95 and 2.11 Å and 1 Sb at 1.99 Å", "F10": "1 P at 1.54 Å", "F12": "1 Sb at 1.98 Å and 2 Li at 2.04 and 2.07 Å"}, "shortest_distances_of_other_pairs_Å": {"Li–Li": 2.51, "Li–Sb": 3.0, "Sb–Sb": 3.97}, "lowest_mixture_of_other_formulas": [{"formula": "LiSbF4", "space_group": "P2_13", "share_of_atoms": 0.5, "formation_energy_eV_per_atom": -2.721, "structure_is_from": "the Materials Project"}, {"formula": "LiPO2F2", "space_group": "C2/m", "share_of_atoms": 0.5, "formation_energy_eV_per_atom": -2.7, "structure_is_from": "our own calculations"}], "energy_above_that_mixture_meV_per_atom": 41}, "structure": {"cell": {"a": 5.305, "b": 7.872, "c": 8.089, "alpha": 93.24, "beta": 94.39, "gamma": 94.17}, "sites": [["Li", "1a", 0, 0, 0], ["Li", "1a", 0.0284, 0.5973, 0.5704], ["Li", "1a", 0.2658, 0.3468, 0.2496], ["Li", "1a", 0.55, 0.0577, 0.0415], ["Sb", "1a", 0.5053, 0.8774, 0.7021], ["Sb", "1a", 0.7717, 0.2167, 0.4007], ["P", "1a", 0.3244, 0.7823, 0.2725], ["P", "1a", 0.8866, 0.3436, 0.8458], ["O", "1a", 0.2287, 0.7662, 0.4388], ["O", "1a", 0.512, 0.9226, 0.2413], ["O", "1a", 0.7923, 0.1696, 0.8849], ["O", "1a", 0.9423, 0.3761, 0.6726], ["F", "1a", 0.0346, 0.1423, 0.2124], ["F", "1a", 0.0924, 0.7793, 0.1413], ["F", "1a", 0.1288, 0.3987, 0.9642], ["F", "1a", 0.2817, 1.0014, 0.8895], ["F", "1a", 0.2841, 0.6839, 0.7503], ["F", "1a", 0.4223, 0.6073, 0.2159], ["F", "1a", 0.467, 0.3361, 0.462], ["F", "1a", 0.5764, 0.255, 0.1833], ["F", "1a", 0.7032, 0.8505, 0.9175], ["F", "1a", 0.7099, 0.475, 0.9092], ["F", "1a", 0.7395, 0.7139, 0.6112], ["F", "1a", 0.9613, 0.4341, 0.3588]], "relaxed_in": "r²SCAN", "before_relaxation": {"source": "a calculated one from the Alexandria database", "space_group": "P1", "cell": {"a": 5.461, "b": 8.05, "c": 8.319, "alpha": 94.52, "beta": 92.69, "gamma": 96.31}, "sites": [["Li", "1a", 0, 0, 0], ["Li", "1a", 0.0304, 0.5931, 0.574], ["Li", "1a", 0.2661, 0.3491, 0.2557], ["Li", "1a", 0.5501, 0.0544, 0.0418], ["Sb", "1a", 0.5172, 0.8683, 0.7102], ["Sb", "1a", 0.7559, 0.2183, 0.3943], ["P", "1a", 0.3192, 0.7862, 0.2799], ["P", "1a", 0.8958, 0.3339, 0.8404], ["O", "1a", 0.2401, 0.7685, 0.4477], ["O", "1a", 0.5031, 0.9271, 0.2431], ["O", "1a", 0.7995, 0.162, 0.8817], ["O", "1a", 0.9327, 0.3657, 0.6677], ["F", "1a", 0.0215, 0.1456, 0.2109], ["F", "1a", 0.0822, 0.7812, 0.162], ["F", "1a", 0.1461, 0.3886, 0.9435], ["F", "1a", 0.2859, 0.9907, 0.8908], ["F", "1a", 0.2932, 0.6702, 0.7483], ["F", "1a", 0.4063, 0.6129, 0.2131], ["F", "1a", 0.4616, 0.3366, 0.461], ["F", "1a", 0.5719, 0.2559, 0.1826], ["F", "1a", 0.6998, 0.8477, 0.9242], ["F", "1a", 0.7367, 0.4659, 0.9173], ["F", "1a", 0.7557, 0.7155, 0.6177], ["F", "1a", 0.9604, 0.4355, 0.3621]]}}, "notes_on_the_results": {"notes": ["DFT reaches this structure both by itself and after a learned potential has taken the relaxation's first steps. No distortion of lower symmetry was looked for, except any that an order of spins or orbitals brings, so the crystal may be unstable against one.", "Through its 0 to 2 O and 3 to 6 F, each Li shares edges with 0 to 1 Li and 0 to 2 Sb, and corners with 1 to 3 Li (Li–F–Li 107 to 123°), 0 to 3 Sb and 2 P. Through its 1 O and 4 F, Sb1 shares edges with 2 Li, and corners with 3 Li and 1 P. Through its 2 O and 4 F, Sb2 shares edges with 4 Li, and corners with 1 Li and 2 P. Through its 2 O and 2 F, P1 shares corners with 4 Li and 2 Sb. Through its 2 O and 2 F, P2 shares corners with 4 Li and 1 Sb.", "The formation energy is relative to bcc Li, rhombohedral Sb, black P (measured enthalpies usually start from red P or else from white P, which lies higher), O₂ molecules and F₂ molecules.", "Another structure of this formula, one from the Materials Project in space group P1 too, lies 2 meV per atom below the crystal, which counts as a tie, and its volume is about 4% larger.", "No moments survive from a start with parallel spins.", "The band gap is indirect, from Γ to a point near k = (0.45, −0.06, 0.12). The least direct gap lies at a point near k = (0.4, −0.17, 0.17). Here k is in the reciprocal axes of the conventional cell."]}, "run_times": {"relaxation_and_ground_state": ["The learned potential PET-MAD, first guess at the structure, which DFT may not use (24 atoms): 14 s on 4 vCPUs (AMD EPYC).", "r²SCAN single point, 3 runs (24 atoms): from 10 s (32 k-points, spin-polarised) to 31 s (112 k-points) on 16 vCPUs, summing to 62 s.", "r²SCAN single point (24 atoms, 24 k-points): 22 s on 4 vCPUs (Intel Xeon).", "r²SCAN relaxation, 2 runs (24 atoms): 32 s (20 k-points, 9 steps) and 33 s (36 k-points, 8 steps) on 16 vCPUs (Intel Xeon).", "r²SCAN single point with band energies, 3 runs (24 atoms, 36 k-points): from 17 s (bands at 15 k-points) to 35 s (bands at 117 k-points) on 16 vCPUs (Intel Xeon), summing to 70 s.", "r²SCAN+SOC single point with band energies (24 atoms, 24 k-points, bands at 16 k-points): 30 s on 16 vCPUs (AMD EPYC).", "Together these used 63 vCPU-minutes."]}}